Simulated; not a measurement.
{"formula": "BaLaCuSe3", "space_group": "Pnma", "property": "band gap", "method": {"name": "HSE06, without phonons or spin–orbit coupling, but for the values that name the coupling", "program": "dft", "known_error": "In our tests on 80 compounds of Cu or Ag, HSE06 missed the measured gap by 0.35 eV on average, and was usually too narrow."}, "notes": ["The remaining notes are on the crystal's structure and ground state.", "A crystal with this formula and space group has been made, but this one began from another, predicted structure, and needn't have the same arrangement of atoms."], "values": {"band_gap_eV": 1.66, "gap_type": "direct", "valence_top_at": "Γ", "conduction_bottom_at": "Γ", "least_direct_gap_eV": 1.66, "band_gap_with_spin_orbit_eV": 1.63}, "structure": {"cell": {"a": 11.772, "b": 4.385, "c": 12.194}, "sites": [["Ba", "4c", 0.1863, 0.25, 0.0046], ["La", "4c", 0.013, 0.25, 0.6828], ["Cu", "4c", 0.2559, 0.25, 0.2909], ["Se", "4c", 0.1108, 0.25, 0.4404], ["Se", "4c", 0.2758, 0.25, 0.7026], ["Se", "4c", 0.4517, 0.25, 0.3533]], "relaxed_in": "r²SCAN+rVV10", "starting_structure": "a calculated one from the Open Quantum Materials Database"}, "ground_state": {"method": "r²SCAN+rVV10", "program": "dft", "energy_above_hull_meV_per_atom": 0, "band_gap_eV": 1.12, "magnetic_order": "none"}, "notes_on_the_results": {"notes": ["The gap with spin–orbit coupling is HSE06's, less the 0.03 eV that the coupling takes from the gap in r²SCAN on this structure."]}, "run_times": {"this_property": ["HSE06 single point with band energies (24 atoms, 24 k-points, bands at 2 k-points): 60 s on 32 vCPUs (Intel Xeon).", "r²SCAN single point (24 atoms, 20 k-points): 44 s on 4 vCPUs (Intel Xeon).", "r²SCAN single point (24 atoms, 84 k-points): 9 s on 16 vCPUs (AMD EPYC).", "r²SCAN single point with band energies (24 atoms, 20 k-points, bands at 54 k-points): 13 s on 16 vCPUs (AMD EPYC).", "r²SCAN single point with band energies (24 atoms, 20 k-points, bands at 4 k-points): 33 s on 4 vCPUs (Intel Xeon).", "r²SCAN+SOC single point with band energies (24 atoms, 20 k-points, with a search for the band edges over many further k-points): 87 s on 16 vCPUs (Intel Xeon).", "Together these used 66 vCPU-minutes.", "Of these, the runs added for a study of the band edges with spin–orbit coupling (methods run: r²SCAN, r²SCAN+SOC) used 34 vCPU-minutes.", "A calculation may also rest on runs that weren't added for it."]}}